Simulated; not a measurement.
{"formula": "BaSr3Ti4O12", "space_group": "P4/mmm", "property": "electric field gradients and quadrupole couplings", "method": {"name": "r²SCAN", "program": "dft", "known_error": "In our tests on 74 crystals, 83 quadrupole couplings of various elements lay typically 10% from the measured ones, and within 25% four times in five, though small ones can be far off."}, "notes": ["The gradients are for atoms at rest. Vzz is the tensor's principal value of largest size. A coupling is the size of eQVzz/h, for the isotope's tabulated quadrupole moment Q (Stone, IAEA, INDC(NDS)-0833, 2021). A site's number counts its element's sites in the structure's order.", "The remaining notes are on the crystal's structure and ground state.", "The gap in r²SCAN is typically 20 to 30% too narrow, by our tests."], "values": {"sites": {"Ba": {"Vzz_1e21_V_per_m2": 1.3, "asymmetry": 0.0, "isotope": "137Ba", "quadrupole_coupling_size_MHz": 7.41, "highest_NQR_line_MHz": 3.71}, "Sr1": {"Vzz_1e21_V_per_m2": -0.143, "asymmetry": 0.0, "isotope": "87Sr", "quadrupole_coupling_size_MHz": 1.05, "highest_NQR_line_MHz": 0.175}, "Sr2": {"Vzz_1e21_V_per_m2": -0.24, "asymmetry": 0.0, "isotope": "87Sr", "quadrupole_coupling_size_MHz": 1.79, "highest_NQR_line_MHz": 0.298}, "Ti1": {"Vzz_1e21_V_per_m2": 0.72, "asymmetry": 0.0, "Vzz_axis": "along c (towards a neighbouring O)", "isotope": "49Ti", "quadrupole_coupling_size_MHz": 4.28, "highest_NQR_line_MHz": 0.918}, "Ti2": {"Vzz_1e21_V_per_m2": -0.8, "asymmetry": 0.0, "Vzz_axis": "along c (towards a neighbouring O)", "isotope": "49Ti", "quadrupole_coupling_size_MHz": 4.79, "highest_NQR_line_MHz": 1.03}, "O1": {"Vzz_1e21_V_per_m2": 2.81, "asymmetry": 0.0, "isotope": "17O", "quadrupole_coupling_size_MHz": 1.74, "highest_NQR_line_MHz": 0.521}, "O2": {"Vzz_1e21_V_per_m2": 1.49, "asymmetry": 0.0, "isotope": "17O", "quadrupole_coupling_size_MHz": 0.923, "highest_NQR_line_MHz": 0.277}, "O3": {"Vzz_1e21_V_per_m2": 1.83, "asymmetry": 0.0, "isotope": "17O", "quadrupole_coupling_size_MHz": 1.13, "highest_NQR_line_MHz": 0.339}, "O4": {"Vzz_1e21_V_per_m2": 2.04, "asymmetry": 0.13, "isotope": "17O", "quadrupole_coupling_size_MHz": 1.26, "highest_NQR_line_MHz": 0.377}, "O5": {"Vzz_1e21_V_per_m2": 1.84, "asymmetry": 0.15, "isotope": "17O", "quadrupole_coupling_size_MHz": 1.14, "highest_NQR_line_MHz": 0.339}}}, "structure": {"cell": {"a": 3.929, "c": 15.716}, "sites": [["Ba", "1a", 0, 0, 0], ["Sr", "1b", 0, 0, 0.5], ["Sr", "2g", 0, 0, 0.2524], ["Ti", "2h", 0.5, 0.5, 0.1288], ["Ti", "2h", 0.5, 0.5, 0.3762], ["O", "1c", 0.5, 0.5, 0], ["O", "1d", 0.5, 0.5, 0.5], ["O", "2h", 0.5, 0.5, 0.2522], ["O", "4i", 0, 0.5, 0.1305], ["O", "4i", 0, 0.5, 0.3762]], "relaxed_in": "r²SCAN", "starting_structure": "a calculated one from the Materials Project"}, "ground_state": {"method": "r²SCAN", "program": "dft", "energy_above_hull_meV_per_atom": 4, "magnetic_order": "none"}, "run_times": {"this_property": ["r²SCAN single point with electric field gradients (20 atoms, 196 k-points): 13 s on 4 vCPUs (Intel Xeon)."]}}